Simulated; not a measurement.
{"formula": "Ta2Mn3Fe", "space_group": "R-3m", "property": "plasma frequency and Fermi velocity", "method": {"name": "r²SCAN", "program": "The DFT code and BoltzTraP2 26.3.1", "known_error": "In our tests on 28 metals, its plasma frequencies missed the measured ones by 13% in the median and were mostly too high, most of all in the magnets Fe and FeSn, at 1.7 and 2.6 times the measured."}, "notes": ["BoltzTraP2 interpolated the bands from 960 irreducible k-points. The sums over the Fermi surface are at 300 K, without spin–orbit coupling, averaged over magnetic domains. The plasma frequency is Drude's, unscreened. All electrons are taken to have one mean free path λ, which isn't calculated. Correlations that make electrons heavier are left out.", "These are the figures of the magnetic order that is given, and can change much with that order.", "The remaining notes are on the crystal's structure and ground state.", "r²SCAN puts the magnetic metals Cr, Fe and Co too low in energy beside many of their compounds, so one that has been made can seem unstable, most of all where that element is among its competing phases.", "r²SCAN can give a metal moments that are too large, or that the real one lacks, and can choose the wrong order."], "caution": "The crystal's structure or ground state is in some doubt; see the notes after the results.", "values": {"plasma_frequency_eV": 2.18, "rms_fermi_velocity_1e5_m_per_s": 1.66, "resistivity_times_mean_free_path_1e-16_ohm_m2": 18.9, "lowest_plasma_frequency_eV": 2.09, "highest_plasma_frequency_eV": 2.35, "resistivity_times_mean_free_path_along_best_axis_1e-16_ohm_m2": 16.7, "resistivity_times_mean_free_path_along_worst_axis_1e-16_ohm_m2": 20.3}, "structure": {"cell": {"a": 4.875, "c": 11.889}, "sites": [["Ta", "6c", 0, 0, 0.3749], ["Mn", "9d", 0.5, 0, 0.5], ["Fe", "3a", 0, 0, 0]], "relaxed_in": "r²SCAN", "starting_structure": "a calculated one from the Alexandria database"}, "ground_state": {"method": "r²SCAN", "program": "dft", "energy_above_hull_meV_per_atom": 41, "magnetic_order": "antiferromagnetic", "kind_of_order_is_decided_in_this_method": false}, "notes_on_the_results": {"notes": ["The plasma frequency is 2.09 eV in the ab plane and 2.35 along c, with a root mean square of 2.18. On their own k-mesh, these sums have 0.90 states per eV and atom at the Fermi level.", "The resistivity times λ is 20.3 × 10⁻¹⁶ Ω m² in the ab plane and 16.7 along c, with a harmonic mean of 18.9.", "The remaining notes are on the crystal's structure and ground state.", "Another structure of this formula, one built by analogy with a form of Nb₂Mn₃Fe, in space group P6_3/mmc, lies 17 meV per atom below the crystal.", "The magnetic order is undecided, since the lowest states are too close to rank with confidence.", "In its magnetic order, a distortion strains the crystal by up to 1.3% and shifts atoms by up to 0.05 Å, which is averaged out in the structure that is given."]}, "run_times": {"this_property": ["r²SCAN single point with band energies, 6 runs (12 atoms, 500 k-points, spin-polarised): from 39 s (bands at 132 k-points) to 1.9 min (bands at 320 k-points) on 16 vCPUs, summing to 7.5 min.", "BoltzTraP2, band interpolation and Boltzmann transport, 3 runs (12 atoms, 14 bands): from 7 s (132 irreducible k-points) to 9 s (960 irreducible k-points) on 4 vCPUs (AMD EPYC), summing to 23 s.", "Together these used 2.0 vCPU-hours."]}}